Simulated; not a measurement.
{"material": "amorphous Si₅₃Ca₂₇Al₂₀ oxynitride with 23% N", "family": "silicate glasses and oxynitrides", "design": {"base": "Si", "second": "Ca", "second_percent": 27, "third": "Al", "third_percent": 20, "fourth": null, "fourth_percent": 0, "nitrogen": 23}, "nominal_atomic_percent": {"Al": 8.12, "Ca": 10.97, "N": 13.66, "O": 45.72, "Si": 21.53}, "method": "One cell of this glass, which learned potentials quenched from the melt and DFT then relaxed. One cell's values scatter about the glass's. Springs kept the hot anions from pairing. So fast a quench leaves more disorder than a real glass has, and the composition may really crystallise or unmix. VASP then calculated the cells in r²SCAN+rVV10 at one k-point, without spin. A cell counts as relaxed if no force is over 0.15 eV/Å. A learned potential proposes how the ions follow a strain or a field, and directions in which it slides are pinned. That can leave one cell's modulus a fifth too high. The moduli are Voigt's averages, an upper bound. Neighbours are counted within 1.32 times the cation's usual distance to its three nearest anions, and their means are over the cations. The mean bond length averages each kind of bond's median. The formation energy is from the elements' crystals and molecules, whose runs had their own cutoff and k-meshes, with no correction. The electrons' responses are plain r²SCAN's. The spectrum is of independent electrons on a finer mesh, with the empty bands raised by HSE06's shift. Tauc's line is fitted where α is 30,000 to 200,000 per cm, and no gap is given where it ends well below the cells' lowest transitions. The index is at 633 nm, from ε∞ in a finite field, with that spectrum's dispersion.", "check_against_measurements": {"summary": "Against measurements on dense films and bulk glasses of oxides and oxynitrides, this method's mean error, and its root-mean-square error in a change, were: density 1% low and 5% (45 cases); Young's modulus 18% low and 21% (29 cases); index 1% high and 3% (34 cases); dielectric constant κ 3% low and 37% (76 cases); Tauc gap 13% low and 23% (31 cases, and 1 with no value). Over amorphous materials of all sorts, they were 1% high and 2% for 50 bond lengths, and 1% high and 13% for 53 coordination numbers. No formation energy or thermal conductivity was compared.", "properties": {"density": {"bar": "met", "least_change_taken_as_resolved": "12%"}, "Young's modulus": {"bar": "missed, with an error in a change of 21% (23% among films), against a bar of 11% and 64% for predicting no change", "least_change_taken_as_resolved": "26%"}, "refractive index": {"bar": "missed, with an error in a change of 4.1% among films, against a bar of 3.5% and 19% for predicting no change", "least_change_taken_as_resolved": "7%"}, "dielectric constant κ": {"bar": "missed, with an error in a change of 37% (45% among films), against a bar of 15% and 90% for predicting no change", "least_change_taken_as_resolved": "45%"}, "Tauc gap": {"bar": "missed, with an error in a change of 23%, against a bar of 9% and 39% for predicting no change", "least_change_taken_as_resolved": "26%"}, "mean bond length": {"bar": "missed, with an error in a change of 2.7% among films, against a bar of 2% and 22% for predicting no change", "least_change_taken_as_resolved": "4%"}, "mean coordination number": {"bar": "missed, with an error in a change of 13% (15% among films), against a bar of 10% and 69% for predicting no change", "least_change_taken_as_resolved": "17%"}}}, "atoms_in_the_cell": {"Al": 8, "Ca": 11, "N": 14, "O": 46, "Si": 22}, "density_g_per_cm3": 2.808, "youngs_modulus_gpa": 103.447, "mean_coordination": 4.61, "mean_bond_length_angstrom": 1.956, "formation_energy_ev_per_atom": -2.687, "static_dielectric_constant": 8.541, "refractive_index": 1.702, "tauc_gap_ev": 5.67, "bulk_modulus_gpa": 72.652, "shear_modulus_gpa": 40.963, "electronic_dielectric_constant": 2.842, "hse06_gap_between_levels_at_gamma_ev": 4.862, "failures": [], "structure_from_the_learned_potential": {"cubic_cell_side_angstrom": 10.934, "positions_angstrom": {"Al": [[10.013, 4.131, 7.285], [8.335, 9.41, 6.581], [8.961, 6.782, 2.062], [4.755, 6.513, 6.139], [1.359, 3.293, 3.103], [4.035, 0.718, 7.304], [3.749, 10.219, 9.813], [10.908, 7.48, 0.149]], "Ca": [[1.275, 0.163, 4.33], [6.32, 8.079, 3.598], [2.072, 2.294, 9.365], [8.407, 1.919, 1.525], [4.941, 2.719, 1.806], [1.45, 6.195, 8.347], [6.333, 0.671, 4.76], [0.082, 7.926, 5.469], [8.471, 10.113, 9.732], [2.729, 5.176, 0.557], [6.108, 7.467, 10.542]], "N": [[10.887, 3.405, 4.335], [2.232, 8.596, 4.74], [2.308, 2.35, 4.923], [6.624, 6.3, 6.477], [9.09, 4.899, 5.824], [0.465, 0.122, 8.542], [4.367, 10.316, 4.626], [9.602, 2.49, 8.027], [4.558, 2.321, 6.674], [2.696, 10.425, 6.807], [7.097, 8.751, 7.842], [2.494, 6.395, 2.794], [10.446, 9.164, 10.6], [4.41, 6.8, 4.351]], "O": [[9.169, 5.31, 3.04], [9.067, 10.808, 7.292], [0.958, 1.733, 2.355], [3.658, 0.82, 9.004], [0.183, 1.354, 6.167], [8.476, 0.237, 3.01], [6.906, 2.212, 8.446], [10.83, 7.193, 1.96], [10.293, 9.772, 4.465], [4.753, 8.99, 9.074], [7.831, 6.458, 8.973], [2.906, 2.36, 0.593], [6.87, 5.253, 4.136], [6.368, 1.235, 0.798], [6.832, 3.57, 6.224], [7.097, 3.662, 1.938], [6.914, 9.5, 0.262], [0.737, 4.624, 1.975], [0.796, 3.876, 6.9], [7.693, 9.628, 4.96], [5.748, 10.374, 2.53], [8.349, 4.001, 9.944], [5.545, 10.741, 7.152], [5.416, 4.251, 8.426], [3.756, 6.081, 7.54], [7.156, 6.474, 1.788], [0.965, 8.369, 7.463], [0.264, 6.025, 4.278], [3.842, 8.682, 2.485], [1.347, 0.373, 0.184], [9.36, 6.369, 0.113], [4.424, 10.377, 0.42], [10.148, 5.33, 8.612], [4.582, 8.397, 6.518], [8.725, 1.351, 10.265], [4.548, 5.991, 10.178], [4.96, 2.212, 3.98], [2.784, 4.377, 9.236], [9.037, 7.749, 6.727], [3.023, 3.915, 2.835], [4.084, 4.485, 5.038], [1.305, 6.613, 10.473], [2.993, 0.288, 2.422], [5.025, 5.12, 2.344], [2.111, 9.527, 9.487], [8.584, 8.358, 2.915]], "Si": [[3.419, 9.395, 5.645], [4.165, 10.213, 2.981], [7.382, 4.997, 5.653], [7.665, 7.179, 7.477], [5.964, 10.642, 0.881], [5.89, 3.055, 7.46], [3.945, 2.808, 5.102], [5.505, 9.222, 7.67], [1.544, 9.796, 7.868], [0.647, 10.231, 10.119], [9.987, 4.826, 4.363], [0.878, 2.821, 5.643], [0.843, 6.056, 2.706], [4.157, 5.169, 8.851], [3.81, 5.254, 3.526], [6.679, 5.062, 2.527], [10.247, 0.986, 7.518], [3.149, 7.707, 3.637], [2.11, 1.203, 1.363], [8.351, 2.489, 9.2], [8.869, 9.793, 3.704], [8.958, 5.494, 9.708]]}}, "structure_relaxed_by_dft": {"cubic_cell_side_angstrom": 10.928, "positions_angstrom": {"Al": [[10.01, 4.135, 7.286], [8.34, 9.413, 6.573], [8.952, 6.789, 2.057], [4.746, 6.491, 6.12], [1.365, 3.289, 3.114], [4.031, 0.725, 7.311], [3.749, 10.214, 9.812], [10.905, 7.48, 0.155]], "Ca": [[1.263, 0.154, 4.324], [6.32, 8.073, 3.616], [2.057, 2.304, 9.38], [8.413, 1.916, 1.525], [4.945, 2.725, 1.788], [1.449, 6.205, 8.352], [6.315, 0.674, 4.777], [0.089, 7.915, 5.461], [8.476, 10.095, 9.723], [2.729, 5.16, 0.56], [6.088, 7.463, 10.587]], "N": [[10.875, 3.398, 4.336], [2.233, 8.595, 4.725], [2.311, 2.349, 4.926], [6.616, 6.301, 6.465], [9.089, 4.907, 5.823], [0.47, 0.127, 8.539], [4.378, 10.294, 4.608], [9.595, 2.493, 8.025], [4.562, 2.318, 6.662], [2.707, 10.418, 6.801], [7.093, 8.749, 7.825], [2.487, 6.388, 2.781], [10.445, 9.159, 10.601], [4.406, 6.795, 4.332]], "O": [[9.164, 5.323, 3.041], [9.062, 10.81, 7.29], [0.961, 1.728, 2.363], [3.647, 0.826, 9.008], [0.189, 1.351, 6.168], [8.462, 0.245, 3.011], [6.896, 2.192, 8.45], [10.822, 7.192, 1.959], [10.275, 9.772, 4.483], [4.749, 8.987, 9.066], [7.818, 6.46, 8.969], [2.904, 2.37, 0.596], [6.86, 5.237, 4.135], [6.373, 1.238, 0.8], [6.837, 3.572, 6.235], [7.1, 3.662, 1.924], [6.921, 9.496, 0.251], [0.734, 4.606, 1.972], [0.799, 3.883, 6.897], [7.677, 9.622, 4.956], [5.763, 10.353, 2.526], [8.332, 3.998, 9.934], [5.538, 10.74, 7.139], [5.411, 4.234, 8.436], [3.758, 6.074, 7.536], [7.145, 6.48, 1.797], [0.959, 8.372, 7.451], [0.273, 6.018, 4.272], [3.835, 8.674, 2.46], [1.343, 0.387, 0.182], [9.344, 6.374, 0.12], [4.429, 10.376, 0.426], [10.141, 5.335, 8.615], [4.582, 8.387, 6.504], [8.734, 1.341, 10.259], [4.544, 5.989, 10.18], [4.962, 2.218, 3.968], [2.781, 4.374, 9.236], [9.04, 7.749, 6.724], [3.021, 3.911, 2.844], [4.084, 4.496, 5.043], [1.303, 6.596, 10.483], [2.996, 0.289, 2.416], [5.023, 5.109, 2.335], [2.11, 9.523, 9.484], [8.576, 8.362, 2.907]], "Si": [[3.425, 9.389, 5.633], [4.171, 10.201, 2.963], [7.382, 4.998, 5.653], [7.659, 7.178, 7.467], [5.974, 10.636, 0.884], [5.889, 3.043, 7.46], [3.949, 2.814, 5.097], [5.501, 9.218, 7.659], [1.549, 9.798, 7.857], [0.649, 10.228, 10.115], [9.981, 4.824, 4.361], [0.879, 2.821, 5.641], [0.837, 6.048, 2.693], [4.157, 5.165, 8.85], [3.808, 5.258, 3.52], [6.676, 5.059, 2.524], [10.245, 0.993, 7.521], [3.143, 7.701, 3.619], [2.111, 1.206, 1.364], [8.345, 2.48, 9.196], [8.855, 9.793, 3.705], [8.943, 5.495, 9.706]]}}, "run_times": ["melt and quench on the learned potential PET-MAD-S 1.6 (with VASP's single points, to correct its pressure), 6 runs (101 atoms): 5,160 to 8,155 s each on 4 vCPUs (AMD EPYC).", "r²SCAN+rVV10 relaxation in VASP, 6 runs (101 atoms): 236 to 419 s each on 16 vCPUs (AMD EPYC, Intel Xeon).", "r²SCAN response to a field in VASP, 4 runs (101 atoms): 696 to 2,127 s each on 16 vCPUs (AMD EPYC, Intel Xeon).", "r²SCAN+rVV10 force constants in VASP, 4 runs (101 atoms): 647 to 931 s each on 16 vCPUs (AMD EPYC, Intel Xeon).", "r²SCAN+rVV10 elastic constants in VASP, 6 runs (101 atoms): 762 to 1,873 s each on 16 vCPUs (AMD EPYC).", "HSE06 levels in VASP, 4 runs (101 atoms): 127 to 219 s each on 16 vCPUs (AMD EPYC).", "r²SCAN optical spectrum in VASP, 4 runs (101 atoms): 745 to 850 s each on 16 vCPUs (AMD EPYC, Intel Xeon)."]}